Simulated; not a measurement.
{"step": "CH3CHCH* → CH3CCH* + H*", "face": "δ-Ni₂Si(100)", "about": "Part of a network of reactions for the thermal atomic layer deposition of Ni2Si on itself. The slab was cut from the crystal at rev-vdW-DF2's lattice (a = 5.016, b = 3.715, c = 7.040 Å), and is 6.9 Å thick, with its lowest 44% of atoms held and Ni outermost. In rev-vdW-DF2 it had the lowest surface energy, by only 1 to 3%, of 57 endings of 9 low-index faces that aren't polar, each in its smallest cell, at chemical potentials midway between those of the film's equilibria with its two neighbouring solids. In rev-vdW-DF2's tests of this slab with Cl, CO and an adatom, a finer k-mesh than the energies' moved an energy of adsorption by up to 0.007 eV (0.5%), a wider cell (where the site was the same) by 0.009 eV (0.7%), and more held layers by 0.07 eV (5.0%), where the percentages are of those energies' mean size. The film is taken to be this form of the crystal, though it may grow in another, or be amorphous.", "method": "Plane-wave PAW DFT in our DFT code. rev-vdW-DF2 made the structures and vibrations, from starts that learned potentials proposed, and r²SCAN+rVV10, optB88-vdW and RPBE are single points on those structures. optB88-vdW is close kin to rev-vdW-DF2, so their agreement shows little, and RPBE has no dispersion, so it binds large fragments too weakly. A star marks what is adsorbed. Each fragment is alone in its cell on a clean face, where a film that grows is crowded and rough. Energies are electronic, with no zero-point energy unless they say so. The slab is Ni48Si24, with its lowest 32 atoms held, in a cell of 1.05 nm² by 25 Å, with a dipole correction. Its k-mesh is 2×2 shifted for structures and 3×3 for energies, which are extrapolated from a Gaussian smearing of 0.2 eV. Each energy had a search for lower electronic states. rev-vdW-DF2's also tested for a magnet, and the other methods have spin only where it found one. Wavenumbers are with the slab held still, so by the reduced mass the stretch of a bond to one of its atoms is too low, by up to about half where that atom is much the lighter. Reactants and products are each at their lowest found, and apart, from runs that aren't among those timed here. Atoms count as bonded within 1.22 times the sum of their covalent radii plus 0.1 Å, and hollows of different stacking aren't told apart.", "search": "The learned potential PET-MAD began 18 scans and 40 guesses with the bonds half made, and refined the lowest, which it also tried at 24 other places. Another learned potential climbed from 32 copies of the lowest tops. DFT tried 4 of the lowest paths, and a lower one may exist. Moves between sites and conformers are taken to be faster than the step. One calculator jumped between all these structures, which is the likely cause of any warning on its trajectory's energy.", "known_errors": ["Against 15 barriers of small molecules on Ru, Rh, Ir and NiAl, derived from measurements (three are those of functionals that match molecular beams, one of them RPBE), the mean absolute error was 0.41 eV (46% of the mean size) in rev-vdW-DF2, 0.50 (55%) in r²SCAN+rVV10, 0.35 (39%) in optB88-vdW and 0.16 (18%) in RPBE. On average rev-vdW-DF2 put the 7 from the gas 0.56 eV (77%) too low, the 5 splittings on the surface 0.29 eV (31%) too low and the 3 recombinations 0.28 eV (22%) too high. In rev-vdW-DF2, 29 differences between them of over 0.2 eV (0.87 on average) were 58% off, and 86% had the right sign. So rev-vdW-DF2 missed our pass mark (0.2 eV and 25%, with differences under 50% off and 85% right in sign). RPBE met it. Trends between faces are barely tested. No measured case had a halogen, a precursor or a large ligand, or was on Mo or a silicide.", "A random 162 steps were searched again on PET-MAD alone, about three times as hard and from another seed. In rev-vdW-DF2 its top was over 0.1 eV lower (about 14% of a typical barrier) in 24, and that much higher in 11. Only 10 of the lower ones were converged saddles that lead to the products, and those were at most 0.5 eV lower.", "As a test of the program alone, VASP made r²SCAN+rVV10 single points on the same structures for 1099 steps of smaller fragments without spin. Its barriers differed from our DFT code's by a mean 0.004 eV (0.6% of their mean size), and by at most 0.03."], "outcome": "The top is a saddle that was converged on DFT's forces, with a negative curvature along its mode. DFT relaxations from its two sides gave the structures before and after it. Those could stop at 0.05 eV/Å, so either may be a shelf and no true minimum.", "top_above_the_reactants_eV": {"rev-vdW-DF2": 1.05, "r²SCAN+rVV10": 1.02, "optB88-vdW": 1.16, "RPBE": 1.2, "range": "0.18 eV, 16% of their mean size (0.14 eV without RPBE)"}, "reaction_energy_eV": {"rev-vdW-DF2": 0.39, "r²SCAN+rVV10": 0.35, "optB88-vdW": 0.49, "RPBE": 0.55, "range": "0.20 eV, 45% of their mean size (0.14 eV without RPBE)", "signs": "agree"}, "rates": {"about": "By transition-state theory, at kT/h over the highest in free energy of the top and the two sides, with no tunnelling, diffusion or count of equivalent paths. Where two fragments meet, a constant is per site, and is to be multiplied by both coverages. The adsorbate's atoms vibrate harmonically on a rigid slab, with imaginary modes and those under 50 cm⁻¹ raised to that, which understates the entropy of what is loosely bound.", "°C": [200, 300, 400], "forward": {"rev-vdW-DF2_zero_point_change_to_the_top_eV": -0.17, "rev-vdW-DF2_prefactor_over_the_top_at_300_°C_per_s": "4.5e+12", "log10_rate_constant_per_s": {"rev-vdW-DF2": [3.2, 4.9, 6.1], "r²SCAN+rVV10": [3.5, 5.2, 6.4], "optB88-vdW": [2.1, 4.0, 5.3], "RPBE": [1.6, 3.6, 5.0], "range": [1.9, 1.6, 1.4], "range_without_RPBE": [1.4, 1.2, 1.1]}}, "backward": {"rev-vdW-DF2_zero_point_change_to_the_top_eV": -0.01, "rev-vdW-DF2_prefactor_over_the_top_at_300_°C_per_s": "3.9e+12", "log10_rate_constant_per_s": {"rev-vdW-DF2": [5.7, 6.9, 7.8], "r²SCAN+rVV10": [5.6, 6.8, 7.7], "optB88-vdW": [5.6, 6.8, 7.7], "RPBE": [5.8, 7.0, 7.9], "range": [0.2, 0.2, 0.2], "range_without_RPBE": [0.1, 0.1, 0.1]}}}, "in_rev-vdW-DF2": {"apart": {"CH3CHCH*": "C to 1 Ni and 1 Si; C to 1 Ni", "CH3CCH*": "C to 2 Ni and 1 Si (×2)", "H*": "H to 2 Ni"}, "along_the_path": {"before": {"eV_against_the_top_on_the_structures_mesh": -1.07, "parting_C3–H4_Å": 1.1, "bonded": "C to 1 Ni and 1 Si; C to 1 Ni"}, "top": {"eV_against_the_top_on_the_structures_mesh": 0.0, "parting_C3–H4_Å": 1.72, "bonded": "C to 1 Ni and 1 Si; C to 2 Ni; H to 1 Ni"}, "after": {"eV_against_the_top_on_the_structures_mesh": -0.12, "parting_C3–H4_Å": 2.4, "bonded": "C to 1 Ni and 1 Si; C to 2 Ni; H to 1 Ni and 1 Si"}}, "at_the_top": {"bonds_to_the_slab_Å": {"C1–Si(s)": [1.91], "C1–Ni(s)": [2.01], "C3–Ni(s)": [2.01, 2.07], "H4–Ni(s)": [1.53]}, "own_bonds_Å": {"C1–H2": 1.1, "C1–C3": 1.41, "C3–C5": 1.51, "C5–H6": 1.1, "C5–H7": 1.1, "C5–H8": 1.1}, "bader_charge_e": -1.01, "bader_charges_e": {"C1": -0.76, "H2": 0.04, "C3": -0.24, "H4": -0.14, "C5": 0.03, "H6": 0.02, "H7": 0.02, "H8": 0.02}, "work_function_eV": {"clean": 4.95, "with_it": 4.47}, "d_band_centre_of_the_bonded_atoms_when_clean_eV": -1.34, "largest_move_of_a_slab_atom_Å": 0.56, "wavenumbers_cm-1": "705i 98 123 169 279 295 395 462 591 634 781 918 988 1007 1135 1304 1346 1411 1428 1702 2919 2974 2985 3000", "structure_Å": "C1 0.00 0.00 1.16; H2 0.36 -0.62 1.99; C3 -0.17 1.38 1.38; H4 -1.79 1.75 0.94; C5 0.05 1.99 2.75; H6 -0.88 2.00 3.32; H7 0.41 3.03 2.68; H8 0.80 1.41 3.31; Si(s) -0.21 -0.84 -0.55; Ni(s) 1.35 0.97 0.03; Ni(s) -0.96 2.77 0.16"}}, "run_times": ["a search for a fragment's poses with the learned potential PET-MAD (80 atoms): 355 s on 16 vCPUs (AMD EPYC).", "a search for a step's saddles with the learned potential PET-MAD (80 atoms): 877 s on 16 vCPUs (AMD EPYC).", "rev-vdW-DF2 search for a saddle and its ends in our DFT code, with the learned potential PET-MAD choosing the steps, 2 runs (80 atoms): 1,777 to 1,896 s each on 16 vCPUs (Intel Xeon).", "rev-vdW-DF2 relaxation of a slab in our DFT code (72 atoms): 23 s on 16 vCPUs (AMD EPYC).", "rev-vdW-DF2 single point on a slab in our DFT code, with a search for lower electronic states, 3 runs (72 to 80 atoms): 17 to 382 s each on 16 vCPUs (AMD EPYC, Intel Xeon).", "r²SCAN+rVV10 single point on a slab in our DFT code, with a search for lower electronic states, 2 runs (72 to 80 atoms): 100 to 572 s each on 16 vCPUs (AMD EPYC, Intel Xeon).", "optB88-vdW single point on a slab in our DFT code, with a search for lower electronic states, 2 runs (72 to 80 atoms): 37 to 45 s each on 16 vCPUs (AMD EPYC).", "RPBE single point on a slab in our DFT code, with a search for lower electronic states, 2 runs (72 to 80 atoms): 30 to 145 s each on 16 vCPUs (AMD EPYC, Intel Xeon).", "searches for saddles and their ends with a learned potential, and not DFT (80 atoms): 17 s on one shared H100.", "rev-vdW-DF2 force constants of an adsorbate by finite differences in our DFT code, 2 runs (80 atoms): 430 to 494 s each on 16 vCPUs (Intel Xeon)."]}